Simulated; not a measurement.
{"material": "ReO₃ on AlGaSb₂(001)", "family": "metallic compounds on III–V and II–VI semiconductors", "design": {"semiconductor": "AlGaSb2", "face": "(001)", "contact": "ReO3"}, "name": "ReO₃ on AlGaSb₂(001)", "semiconductor": "AlGaSb2", "semiconductor_face": "(001)", "contact": "ReO3", "contact_structure": "relaxed from COD 1010031", "contact_space_group": "Pm-3m", "spin": "none, so any magnetic order is left out", "terminating_element": null, "segregated_element": null, "method": "Periodic cells of alternating semiconductor and contact, each with two interfaces and its own orientation of the contact, which takes the strain. The learned potential PET-MAD chose each cell's endings and arrangement. Our DFT code then relaxed all but the semiconductor's middle in r²SCAN (PAW, 480 eV). A barrier joins r²SCAN's Fermi level to the bulk's HSE06 band edges through the electrostatic potential in that middle, with spin–orbit coupling in the valence edge. It and the interface energy are means of the cell's two interfaces. The interface energy is against the bulk semiconductor and the strained contact, whose strain energy is the learned potential's, at the chemical potentials given, which are in the middle of any range that is left free, and against the pure element for any added atoms. That with no reservoir has each cell at the potentials that favour it least, of those that the two crystals allow with the difference between the two mixed elements held as given. A relaxation has settled once its forces are under 0.12 eV/Å and the next step promises under 0.03 eV, or once they are under 0.35 eV/Å and two steps have gained under 0.03 eV.", "check_against_measurements": {"summary": "This method failed its comparison with measurements on such contacts. Against 47 published barriers of cleanly laid contacts on III–V crystals, nearly all pure metals and two on an antimony-covered face, it was 0.30 eV off (root mean square), and 0.19 eV too low on average. The difference between two contacts on one crystal was 0.22 eV off, which is worse than the 0.17 eV of predicting none, though the difference between two semiconductors under one metal did beat that. These compounds, the ordered alloys and interface energies are unchecked. So these values are this method's, and aren't known to be a real contact's.", "properties": {}}, "notes": ["every interface is clean and at 0 K; the search lets the outer 3 to 4 Å of each crystal mix, which for a reactive metal can take up most or all of the contact, as that may be only 11 Å thick", "the search is short and can miss the lowest arrangement, and the barriers have no image lowering or band bending", "the k-mesh is shifted to leave out the zone's centre, so states at a band's very edge aren't sampled; a negative barrier means that the Fermi level lies in the band, and its size is rough", "VASP supplied the band edges' small steps from the k-mesh to the true extrema, and the spin–orbit shift", "the two mixed elements' chemical potentials differ as the energies of formation of AlSb and GaSb do, or as nearly as the contact allows", "AlGaSb₂ is an ordered crystal, which stands for the alloy with equal parts", "a parent compound's calculated gap is 0.2 to 0.4 eV too narrow, so this crystal's is probably narrower than the real alloy's"], "caution": "Some of these results are doubtful; see the notes after them.", "electron_barrier_eV": 0.91, "hole_barrier_eV": -0.07, "hse06_band_gap_eV": 0.85, "interface_energy_J_per_m2": -2.64, "interface_energy_with_no_reservoir_J_per_m2": -1.53, "values_are": "means over the cells", "cells_without_a_result": 0, "barrier_standard_error_eV": 0.14, "barrier_standard_error_is": "from the 0.14 eV by which such a contact's cells usually scatter", "chemical_potentials_against_the_elements_eV": {"Al": -0.3, "Ga": -0.23, "Sb": -0.23, "Re": -3.53, "O": -1.18}, "cells": [{"contact_face": "(100)", "contact_strains_percent": [4.1, 4.1], "area_angstrom2": 76.0, "formula": "Al21Ga16O53Re15Sb32", "electron_barrier_eV": 0.91, "hole_barrier_eV": -0.07, "interface_energy_J_per_m2": -2.64, "k_mesh": [4, 4, 1], "largest_force_eV_per_angstrom": 0.1, "relaxation_settled": true, "thickest_mixed_layer_angstrom": 3.1, "contact_atoms": 68, "contact_atoms_over_3.6_angstrom_from_the_semiconductors": 23, "structure_from_the_learned_potential": {"lattice_angstrom": [[8.716, 0.0, 0.0], [0.0, 8.716, 0.0], [-2.27, -3.66, 37.951]], "species": ["O", "Re", "O", "Re", "O", "Re", "Re", "O", "O", "Re", "O", "O", "O", "O", "O", "O", "O", "O", "O", "O", "Al", "Al", "O", "Al", "Al", "O", "Sb", "Sb", "Sb", "Sb", "Ga", "Ga", "Ga", "Ga", "Sb", "Sb", "Sb", "Sb", "Al", "Al", "Al", "Al", "Sb", "Sb", "Sb", "Sb", "Ga", "Ga", "Ga", "Ga", "Sb", "Sb", "Sb", "Sb", "Al", "Al", "Al", "Al", "Sb", "Sb", "Sb", "Sb", "Ga", "Ga", "Ga", "Ga", "Sb", "Sb", "Sb", "Sb", "Al", "Al", "Al", "Al", "Sb", "Sb", "Sb", "Sb", "Ga", "Ga", "Ga", "Ga", "Sb", "Sb", "Sb", "Sb", "Al", "Al", "O", "Al", "Al", "O", "O", "O", "O", "O", "O", "O", "O", "O", "O", "Re", "Re", "O", "Re", "O", "Re", "Al", "O", "O", "Re", "O", "O", "O", "O", "O", "O", "O", "O", "O", "O", "O", "O", "O", "O", "O", "O", "Re", "Re", "Re", "Re", "Re", "O", "O", "O", "O", "O"], "cartesian_positions_angstrom": [[2.088, 1.697, -13.923], [2.949, 0.078, -13.834], [7.36, 8.602, -13.873], [4.702, 4.957, -13.745], [4.696, 0.78, -13.75], [8.327, 6.931, -13.744], [6.502, 1.545, -13.772], [1.218, 7.851, -13.757], [2.993, 4.282, -13.668], [1.167, 3.405, -13.709], [8.194, 2.524, -13.75], [5.516, 3.353, -13.646], [0.429, 5.153, -13.598], [6.42, 5.873, -13.504], [3.689, 7.009, -13.389], [7.988, 6.882, -11.938], [6.522, 1.471, -11.928], [1.532, 2.968, -11.902], [4.72, 5.548, -11.765], [2.869, 0.079, -11.707], [3.718, 7.102, -11.619], [6.586, 5.748, -11.578], [7.138, 4.193, -11.156], [2.27, 1.671, -10.954], [6.842, 2.613, -10.662], [6.498, 6.547, -9.851], [4.428, 2.307, -9.378], [8.543, 6.442, -9.219], [0.199, 1.943, -9.162], [4.595, 6.718, -9.045], [-0.035, -0.147, -7.66], [0.003, 4.214, -7.743], [4.397, 0.269, -7.681], [4.338, 4.356, -7.72], [6.537, 8.716, -6.152], [6.537, 4.358, -6.152], [2.179, 0.0, -6.152], [2.179, 4.358, -6.152], [6.537, 6.537, -4.608], [6.537, 2.179, -4.608], [2.179, 6.537, -4.608], [2.179, 2.179, -4.608], [8.716, 6.537, -3.064], [0.0, 2.179, -3.064], [4.358, 6.537, -3.064], [4.358, 2.179, -3.064], [0.0, 0.0, -1.532], [0.0, 4.358, -1.532], [4.358, 0.0, -1.532], [4.358, 4.358, -1.532], [6.537, 8.716, 0.0], [6.537, 4.358, 0.0], [2.179, 0.0, 0.0], [2.179, 4.358, 0.0], [6.537, 6.537, 1.544], [6.537, 2.179, 1.544], [2.179, 6.537, 1.544], [2.179, 2.179, 1.544], [8.716, 6.537, 3.088], [0.0, 2.179, 3.088], [4.358, 6.537, 3.088], [4.358, 2.179, 3.088], [0.0, 0.0, 4.62], [0.0, 4.358, 4.62], [4.358, 0.0, 4.62], [4.358, 4.358, 4.62], [6.537, 8.716, 6.152], [6.537, 4.358, 6.152], [2.179, 0.0, 6.152], [2.179, 4.358, 6.152], [6.501, 6.536, 7.656], [6.541, 2.167, 7.734], [2.213, 6.534, 7.621], [2.179, 2.194, 7.796], [0.019, 6.586, 9.046], [4.334, 6.527, 9.188], [8.666, 2.24, 9.347], [4.413, 2.133, 9.37], [8.577, 8.629, 10.717], [0.054, 4.587, 10.76], [4.536, 4.428, 10.817], [4.172, 8.587, 10.887], [2.301, 4.138, 12.152], [6.43, 8.324, 12.277], [6.678, 5.354, 12.353], [1.918, 8.324, 12.356], [1.489, 1.957, 13.531], [2.16, 5.983, 14.004], [8.554, 2.484, 14.004], [7.829, 4.102, 14.511], [7.166, 1.482, 14.626], [6.22, 3.05, 14.705], [0.738, 5.147, 14.822], [3.584, 6.408, 14.943], [7.896, 8.591, 14.954], [2.396, 1.624, 14.953], [7.689, 4.157, 16.345], [6.759, 1.45, 16.476], [5.943, 7.481, 16.547], [3.195, 8.397, 16.786], [5.068, 4.921, 16.649], [4.294, 6.604, 16.711], [5.852, 3.246, 16.725], [4.21, 2.407, 16.727], [2.528, 1.648, 16.792], [0.007, 6.783, 16.868], [7.538, 8.386, 16.783], [1.606, 7.648, 17.044], [0.779, 0.483, 16.99], [1.626, 3.289, 16.802], [0.728, 4.876, 16.855], [2.347, 6.016, 17.117], [2.516, 1.562, 18.641], [7.498, 8.43, 18.611], [4.38, 6.709, 18.567], [0.54, 4.837, 18.643], [5.981, 3.251, 18.565], [4.192, 2.35, 20.489], [0.693, 0.602, 20.447], [5.925, 7.584, 20.56], [2.443, 5.839, 20.365], [7.651, 4.076, 20.558], [3.31, 8.452, 20.443], [8.531, 6.715, 20.5], [5.057, 4.952, 20.496], [1.573, 3.204, 20.503], [6.795, 1.48, 20.458], [2.454, 1.5, 20.476], [7.658, 8.462, 20.52], [4.193, 6.706, 20.459], [0.675, 4.941, 20.486], [5.933, 3.205, 20.476], [2.453, 1.479, 22.422], [7.659, 8.56, 22.382], [4.132, 6.711, 22.321], [0.776, 4.941, 22.337], [5.926, 3.122, 22.366]]}, "structure_relaxed_in_r2scan": {"lattice_angstrom": [[8.716, 0.0, 0.0], [0.0, 8.716, 0.0], [-2.259, -3.68, 37.968]], "species": ["O", "Re", "O", "Re", "O", "Re", "Re", "O", "O", "Re", "O", "O", "O", "O", "O", "O", "O", "O", "O", "O", "Al", "Al", "O", "Al", "Al", "O", "Sb", "Sb", "Sb", "Sb", "Ga", "Ga", "Ga", "Ga", "Sb", "Sb", "Sb", "Sb", "Al", "Al", "Al", "Al", "Sb", "Sb", "Sb", "Sb", "Ga", "Ga", "Ga", "Ga", "Sb", "Sb", "Sb", "Sb", "Al", "Al", "Al", "Al", "Sb", "Sb", "Sb", "Sb", "Ga", "Ga", "Ga", "Ga", "Sb", "Sb", "Sb", "Sb", "Al", "Al", "Al", "Al", "Sb", "Sb", "Sb", "Sb", "Ga", "Ga", "Ga", "Ga", "Sb", "Sb", "Sb", "Sb", "Al", "Al", "O", "Al", "Al", "O", "O", "O", "O", "O", "O", "O", "O", "O", "O", "Re", "Re", "O", "Re", "O", "Re", "Al", "O", "O", "Re", "O", "O", "O", "O", "O", "O", "O", "O", "O", "O", "O", "O", "O", "O", "O", "O", "Re", "Re", "Re", "Re", "Re", "O", "O", "O", "O", "O"], "cartesian_positions_angstrom": [[2.138, 1.703, -13.93], [3.008, 0.108, -13.856], [7.372, 8.599, -13.902], [4.723, 4.935, -13.761], [4.733, 0.77, -13.761], [8.409, 6.854, -13.764], [6.602, 1.494, -13.801], [1.21, 7.845, -13.75], [3.013, 4.291, -13.658], [1.21, 3.383, -13.695], [8.22, 2.466, -13.751], [5.51, 3.369, -13.648], [0.443, 5.169, -13.586], [6.418, 5.857, -13.532], [3.659, 7.058, -13.39], [7.949, 6.937, -11.994], [6.507, 1.524, -11.973], [1.562, 2.952, -11.89], [4.711, 5.582, -11.815], [2.873, 0.1, -11.716], [3.676, 7.111, -11.609], [6.574, 5.765, -11.595], [7.133, 4.21, -11.181], [2.274, 1.66, -10.91], [6.807, 2.642, -10.656], [6.486, 6.55, -9.88], [4.431, 2.302, -9.365], [8.561, 6.436, -9.267], [0.168, 1.936, -9.181], [4.577, 6.718, -9.058], [-0.04, -0.165, -7.654], [0.002, 4.233, -7.738], [4.404, 0.261, -7.663], [4.34, 4.348, -7.699], [6.537, 8.716, -6.152], [6.537, 4.358, -6.152], [2.179, 0.0, -6.152], [2.179, 4.358, -6.152], [6.537, 6.537, -4.608], [6.537, 2.179, -4.608], [2.179, 6.537, -4.608], [2.179, 2.179, -4.608], [8.716, 6.537, -3.064], [0.0, 2.179, -3.064], [4.358, 6.537, -3.064], [4.358, 2.179, -3.064], [0.0, 0.0, -1.532], [0.0, 4.358, -1.532], [4.358, 0.0, -1.532], [4.358, 4.358, -1.532], [6.537, 8.716, 0.0], [6.537, 4.358, 0.0], [2.179, 0.0, 0.0], [2.179, 4.358, 0.0], [6.537, 6.537, 1.544], [6.537, 2.179, 1.544], [2.179, 6.537, 1.544], [2.179, 2.179, 1.544], [8.716, 6.537, 3.088], [0.0, 2.179, 3.088], [4.358, 6.537, 3.088], [4.358, 2.179, 3.088], [0.0, 0.0, 4.62], [0.0, 4.358, 4.62], [4.358, 0.0, 4.62], [4.358, 4.358, 4.62], [6.537, 8.716, 6.152], [6.537, 4.358, 6.152], [2.179, 0.0, 6.152], [2.179, 4.358, 6.152], [6.504, 6.535, 7.66], [6.548, 2.163, 7.727], [2.213, 6.535, 7.635], [2.182, 2.197, 7.799], [0.016, 6.566, 9.068], [4.339, 6.53, 9.212], [8.666, 2.22, 9.362], [4.425, 2.125, 9.374], [8.584, 8.607, 10.726], [0.04, 4.558, 10.762], [4.546, 4.414, 10.81], [4.196, 8.59, 10.895], [2.304, 4.132, 12.166], [6.443, 8.32, 12.324], [6.684, 5.355, 12.366], [1.929, 8.322, 12.374], [1.494, 1.958, 13.539], [2.159, 5.994, 13.993], [8.569, 2.499, 14.029], [7.838, 4.118, 14.506], [7.187, 1.494, 14.647], [6.231, 3.052, 14.72], [0.758, 5.172, 14.849], [3.582, 6.426, 14.97], [7.922, 8.612, 15.008], [2.368, 1.595, 14.98], [7.689, 4.201, 16.34], [6.833, 1.5, 16.505], [5.926, 7.509, 16.523], [3.179, 8.386, 16.795], [5.064, 4.91, 16.627], [4.315, 6.635, 16.701], [5.849, 3.241, 16.725], [4.243, 2.371, 16.722], [2.532, 1.634, 16.808], [0.017, 6.804, 16.877], [7.563, 8.394, 16.816], [1.602, 7.64, 17.09], [0.787, 0.474, 17.048], [1.639, 3.288, 16.812], [0.734, 4.856, 16.864], [2.336, 6.012, 17.115], [2.524, 1.574, 18.641], [7.466, 8.459, 18.601], [4.372, 6.706, 18.533], [0.523, 4.837, 18.629], [5.955, 3.259, 18.568], [4.164, 2.381, 20.484], [0.683, 0.634, 20.488], [5.904, 7.599, 20.542], [2.455, 5.882, 20.368], [7.626, 4.092, 20.57], [3.306, 8.462, 20.46], [8.516, 6.719, 20.514], [5.04, 4.967, 20.485], [1.546, 3.238, 20.494], [6.772, 1.491, 20.482], [2.427, 1.54, 20.473], [7.638, 8.488, 20.57], [4.156, 6.737, 20.443], [0.628, 4.956, 20.487], [5.898, 3.229, 20.456], [2.438, 1.513, 22.457], [7.648, 8.544, 22.418], [4.153, 6.734, 22.354], [0.783, 4.952, 22.35], [5.923, 3.105, 22.401]]}}], "notes_on_the_results": {"notes": ["at hole barriers under −0.03 eV the Fermi level is inside r²SCAN's own valence band, whose holes may hold the barrier up", "in its cell the two crystals have mixed, so the interface isn't abrupt: the barrier there is that of the mixed layer found, and not of the contact's own crystal and face, and the interface energy includes the heat of that reaction, as far as this thin cell and short search let it go", "the search could add or remove atoms at the chemical potentials given, as if from a reservoir, and the interface energy includes what that gained; had the two crystals been their only source, with pure elements left over or the alloy's proportions shifted, the same cells would give −1.53 J/m², or less if those elements reacted in turn", "along (001) this ordered alloy is a stack of pure planes, and the search tried only three of each face's four endings, so which parent compound's layer meets the contact, and a surplus of up to a plane, may come from that limit or from only a slight preference"]}, "run_times": ["structure search with the learned potential PET-MAD (137 atoms): 1,113 s on 16 vCPUs (AMD EPYC).", "r²SCAN relaxation in our DFT code (137 atoms): 177 s on 16 vCPUs (AMD EPYC).", "r²SCAN single point in our DFT code (137 atoms): 451 s on 16 vCPUs (AMD EPYC)."]}